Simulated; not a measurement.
{"material": "amorphous Ge₃₂As₇Se₆₁", "family": "infrared chalcogenide glasses", "design": {"base": "Se", "second": "Ge", "second_percent": 32, "third": "As", "third_percent": 7, "fourth": null, "fourth_percent": 0}, "nominal_atomic_percent": {"As": 7.0, "Ge": 32.0, "Se": 61.0}, "method": "One cell of this glass, which learned potentials quenched from the melt and DFT then relaxed. One cell's values scatter about the glass's. The melts were cooled under a load, which was chosen to bring six trial glasses near their measured densities. So fast a quench leaves more disorder than a real glass has, and the composition may really crystallise or unmix. VASP then calculated the cells in r²SCAN+rVV10 at one k-point, without spin. A cell counts as relaxed if no force is over 0.15 eV/Å. A learned potential proposes how the ions follow a strain or a field, and directions in which it slides are pinned. That can leave one cell's modulus a fifth too high. The moduli are Voigt's averages, an upper bound. Neighbours are counted within 0.4 Å of the sum of their covalent radii but not across four-membered rings, and their means are over the atoms. The mean bond length averages each kind of bond's median. The formation energy is from the elements' crystals and molecules, whose runs had their own cutoff and k-meshes, with no correction. The electrons' responses are plain r²SCAN's. The spectrum is of independent electrons on a finer mesh, with the empty bands raised by HSE06's shift. Tauc's line is fitted where α is 100,000 to 400,000 per cm. The index is at 1550 nm, from that spectrum alone. The index leaves out the defects' absorption, below the Tauc gap or under 0.25 eV in r²SCAN. A nearly gapless cell's index can be a fifth from the others'.", "check_against_measurements": {"summary": "Against measurements on chalcogenide films and glasses, this method's mean error, and its root-mean-square error in a change, were: density 3% low and 4% (32 cases, and 1 with no value); Young's modulus 14% low and 20% (32 cases); index 7% high and 11% (18 cases); dielectric constant κ 4% high and 24% (8 cases, and 2 with no value); Tauc gap 22% low and 29% (27 cases). Over amorphous materials of all sorts, they were 1% high and 2% for 50 bond lengths, and 1% high and 13% for 53 coordination numbers. Between like materials the Tauc gap did no better than predicting no change. There were too few cases to judge dielectric constant κ. No formation energy or thermal conductivity was compared.", "properties": {"density": {"bar": "met", "least_change_taken_as_resolved": "10%"}, "Young's modulus": {"bar": "missed, with an error in a change of 20%, against a bar of 13% and 44% for predicting no change", "least_change_taken_as_resolved": "22%"}, "refractive index": {"bar": "missed, with an error in a change of 11%, against a bar of 3.5% and 22% for predicting no change", "least_change_taken_as_resolved": "13%"}, "mean bond length": {"bar": "missed, with an error in a change of 2.7% among films, against a bar of 2% and 22% for predicting no change", "least_change_taken_as_resolved": "4%"}, "mean coordination number": {"bar": "missed, with an error in a change of 13% (15% among films), against a bar of 10% and 69% for predicting no change", "least_change_taken_as_resolved": "17%"}}, "failed": {"Tauc gap, between like materials": "an error in a change of 29%, against a bar of 9% and 24% for predicting no change"}}, "atoms_in_the_cell": {"As": 6, "Ge": 31, "Se": 59}, "density_g_per_cm3": 4.305, "youngs_modulus_gpa": 17.516, "mean_coordination": 2.708, "mean_bond_length_angstrom": 2.397, "formation_energy_ev_per_atom": -0.184, "static_dielectric_constant": 10.684, "refractive_index": 2.713, "tauc_gap_ev": 1.309, "bulk_modulus_gpa": 15.177, "shear_modulus_gpa": 6.697, "electronic_dielectric_constant": 7.034, "hse06_gap_between_levels_at_gamma_ev": 1.482, "failures": [], "structure_from_the_learned_potential": {"cubic_cell_side_angstrom": 14.132, "positions_angstrom": {"As": [[2.685, 12.896, 0.891], [4.992, 9.117, 9.816], [7.989, 11.886, 0.091], [12.495, 6.986, 12.158], [12.734, 4.286, 7.082], [2.511, 0.901, 13.738]], "Ge": [[4.326, 9.252, 1.862], [10.387, 11.892, 11.48], [7.95, 5.846, 12.46], [1.089, 6.725, 8.002], [9.616, 6.801, 4.424], [6.54, 2.344, 2.101], [13.689, 2.749, 0.761], [2.653, 7.26, 4.971], [13.402, 9.897, 10.595], [9.519, 3.466, 0.568], [6.346, 4.051, 10.617], [5.254, 1.764, 8.945], [11.23, 1.175, 2.734], [9.072, 14.069, 13.838], [12.068, 8.249, 6.474], [1.991, 1.22, 9.974], [5.888, 7.24, 4.707], [2.552, 10.204, 13.301], [7.517, 0.947, 6.438], [13.214, 13.202, 9.145], [11.209, 0.915, 6.365], [7.841, 9.447, 2.672], [2.856, 2.484, 1.472], [0.244, 10.159, 4.556], [5.682, 13.931, 4.2], [11.846, 3.969, 13.812], [2.462, 13.273, 3.408], [2.537, 11.718, 9.531], [0.212, 4.299, 10.986], [13.053, 6.989, 4.623], [8.103, 9.149, 10.588]], "Se": [[11.093, 13.358, 8.09], [4.463, 11.022, 8.356], [6.701, 9.452, 4.761], [8.549, 11.71, 2.384], [13.327, 2.185, 3.008], [13.947, 8.413, 2.943], [11.292, 0.143, 0.601], [9.397, 2.436, 6.593], [7.807, 1.977, 13.845], [2.28, 3.141, 11.399], [6.908, 0.141, 8.567], [6.243, 10.283, 11.545], [1.903, 9.843, 10.958], [7.58, 5.556, 4.418], [5.582, 0.007, 1.857], [0.151, 0.81, 13.625], [4.393, 11.709, 13.827], [9.228, 7.808, 12.194], [7.773, 13.206, 5.026], [11.491, 5.352, 3.932], [1.328, 4.262, 1.029], [8.175, 5.415, 0.67], [9.782, 7.7, 6.616], [6.548, 8.654, 0.899], [9.824, 10.525, 9.628], [0.56, 4.268, 8.556], [2.542, 1.519, 3.698], [12.117, 6.24, 0.279], [0.725, 6.435, 11.779], [0.708, 11.887, 7.996], [11.067, 13.666, 4.439], [9.563, 2.847, 2.896], [0.61, 5.591, 5.658], [9.949, 8.379, 2.722], [13.799, 1.265, 9.62], [3.121, 8.118, 14.08], [2.164, 9.549, 5.774], [12.901, 7.402, 8.506], [0.863, 11.432, 0.333], [4.216, 6.924, 3.009], [8.69, 4.174, 10.946], [13.233, 2.11, 6.194], [2.78, 13.435, 11.16], [6.988, 8.311, 8.676], [5.649, 1.94, 5.309], [5.838, 3.971, 8.314], [3.156, 1.265, 7.929], [12.827, 12.305, 11.376], [0.257, 12.459, 3.787], [12.41, 10.51, 5.888], [12.064, 3.66, 11.458], [5.321, 2.002, 11.318], [4.05, 12.343, 4.853], [5.653, 5.957, 11.847], [12.955, 9.2, 12.919], [4.772, 3.702, 1.034], [4.49, 6.907, 6.584], [9.403, 14.025, 11.462], [10.1, 10.862, 13.571]]}}, "structure_relaxed_by_dft": {"cubic_cell_side_angstrom": 14.16, "positions_angstrom": {"As": [[3.067, 12.729, 1.16], [5.081, 9.272, 9.988], [7.902, 11.942, 0.086], [12.624, 6.998, 12.342], [12.779, 4.319, 7.044], [2.718, 0.728, 14.114]], "Ge": [[4.373, 9.424, 1.628], [10.324, 11.844, 11.399], [8.203, 5.801, 12.204], [1.04, 6.756, 8.012], [9.592, 6.855, 4.395], [6.62, 2.272, 2.338], [13.826, 2.656, 0.728], [2.568, 7.362, 4.931], [13.247, 9.856, 10.641], [9.618, 3.504, 0.493], [6.28, 3.985, 10.691], [5.1, 1.771, 9.02], [11.225, 1.224, 2.711], [9.097, 14.072, 13.846], [12.031, 8.25, 6.507], [1.845, 1.206, 10.106], [5.852, 7.341, 4.609], [2.564, 10.224, 13.199], [7.503, 0.923, 6.541], [13.187, 13.274, 9.179], [11.2, 0.955, 6.345], [7.88, 9.544, 2.672], [2.904, 2.447, 1.694], [0.182, 10.273, 4.685], [5.591, 13.872, 4.372], [11.987, 3.905, 13.832], [2.306, 13.386, 3.422], [2.486, 11.793, 9.743], [0.227, 4.383, 10.993], [13.04, 7.055, 4.625], [8.297, 9.045, 10.25]], "Se": [[11.096, 13.38, 8.038], [4.492, 11.211, 8.628], [6.723, 9.535, 4.755], [8.609, 11.803, 2.352], [13.339, 2.201, 2.988], [13.974, 8.537, 3.021], [11.307, 0.137, 0.592], [9.367, 2.449, 6.548], [7.849, 1.958, 13.96], [2.194, 3.167, 11.472], [6.975, 0.361, 8.773], [6.691, 10.042, 11.644], [1.684, 9.828, 10.925], [7.532, 5.645, 4.247], [5.655, 14.136, 2.018], [0.34, 0.675, 13.783], [4.443, 11.488, 12.797], [9.689, 7.381, 11.232], [7.579, 13.019, 5.386], [11.475, 5.395, 3.928], [1.41, 4.21, 1.073], [8.464, 5.582, 0.421], [9.738, 7.67, 6.627], [6.661, 8.654, 0.898], [9.959, 10.591, 9.406], [0.559, 4.273, 8.567], [2.489, 1.59, 3.903], [12.349, 6.15, 0.411], [0.808, 6.49, 11.809], [0.766, 12.093, 8.073], [10.928, 13.766, 4.407], [9.646, 2.997, 2.844], [0.586, 5.629, 5.636], [10.006, 8.505, 2.774], [13.652, 1.307, 9.775], [3.147, 8.118, 14.027], [2.11, 9.593, 5.872], [12.836, 7.31, 8.518], [1.092, 11.448, 0.465], [4.127, 7.175, 2.935], [8.638, 3.847, 10.92], [13.245, 2.121, 6.202], [2.749, 13.528, 11.354], [6.832, 8.424, 8.493], [5.636, 1.903, 5.416], [5.615, 4.014, 8.421], [3.036, 1.192, 8.02], [12.779, 12.278, 11.391], [0.112, 12.562, 4.002], [12.371, 10.526, 6.037], [12.082, 3.825, 11.449], [5.191, 1.96, 11.407], [3.846, 12.441, 5.006], [5.852, 6.018, 11.84], [12.979, 9.242, 13.044], [4.852, 3.712, 1.412], [4.454, 6.911, 6.463], [9.398, 14.014, 11.465], [9.883, 10.735, 13.436]]}}, "run_times": ["melt and quench on a learned NEP in LAMMPS, and an anneal on PET-MAD-S 1.6, 6 runs (96 to 101 atoms): 981 to 1,167 s each on 4 vCPUs (AMD EPYC).", "r²SCAN+rVV10 relaxation in VASP, 6 runs (96 to 101 atoms): 564 to 1,527 s each on 16 vCPUs (AMD EPYC, Intel Xeon).", "r²SCAN response to a field in VASP, 4 runs (96 to 101 atoms): 1,035 to 2,785 s each on 16 vCPUs (AMD EPYC, Intel Xeon).", "r²SCAN+rVV10 force constants in VASP, 4 runs (96 to 101 atoms): 397 to 857 s each on 16 vCPUs (Intel Xeon).", "r²SCAN+rVV10 elastic constants in VASP, 6 runs (96 to 101 atoms): 671 to 1,876 s each on 16 vCPUs (AMD EPYC, Intel Xeon).", "HSE06 levels in VASP, 4 runs (96 to 101 atoms): 139 to 244 s each on 16 vCPUs (AMD EPYC, Intel Xeon).", "r²SCAN optical spectrum in VASP, 4 runs (96 to 101 atoms): 354 to 912 s each on 16 vCPUs (AMD EPYC, Intel Xeon)."]}